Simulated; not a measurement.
{"formula": "Rb11O5Br", "space_group": "C2/m", "property": "refractive index and optical absorption", "method": {"name": "r²SCAN+rVV10 by independent particles, moved to HSE06's gap, without excitons, local fields, phonons or spin–orbit coupling", "program": "dft", "known_error": "In our tests on 54 crystals with direct gaps over 1.2 eV, it missed the refractive index measured below the gap by 3% on average, while Abbe numbers were about a quarter too high, and absorption near the edge was often only half the measured."}, "notes": ["The onsets share the error of HSE06's gap. In our tests on 150 semiconductors to which it gave 1 to 4 eV, HSE06 missed the measured gap by 0.3 eV on average, and was up to about 1 eV too narrow in ionic ones."], "caution": "Some of these results are doubtful; see the notes after them.", "structure": {"cell": {"a": 10.98, "b": 12.835, "c": 7.219, "beta": 111.63}, "sites": [["Rb", "2a", 0, 0, 0], ["Rb", "4i", 0.3211, 0, 0.1466], ["Rb", "8j", 0.0814, 0.2269, 0.8153], ["Rb", "8j", 0.1996, 0.3716, 0.4333], ["O", "2d", 0, 0.5, 0.5], ["O", "8j", 0.1835, 0.1814, 0.1969], ["Br", "2c", 0, 0, 0.5]], "relaxed_in": "r²SCAN+rVV10", "starting_structure": "a calculated one from the Alexandria database"}, "values": {"refractive_index_at_long_wavelengths": 1.84, "electronic_permittivity": 3.4, "refractive_index_at_589_nm": 2.16, "refractive_index_at_589_nm_by_polarisation": {"at 8° from a": 1.86, "along b": 2.1, "nearly perpendicular to the ab plane": 2.49}, "birefringence_at_long_wavelengths": 0.254, "birefringence_at_589_nm": 0.625, "abbe_number": null, "onset_of_direct_absorption_at_1_per_μm_eV": 1.9, "onset_above_band_gap_eV": 0.32, "onset_of_direct_absorption_at_10_per_μm_eV": 2.38, "direct_absorption_at_589_nm_per_μm": 4.7, "efficiency_of_an_ideal_solar_cell_0.5_μm_thick_by_direct_absorption_percent": 20.9}, "ground_state": {"method": "r²SCAN+rVV10", "program": "dft", "energy_above_hull_meV_per_atom": 73, "magnetic_order": "none"}, "notes_on_the_results": {"notes": ["Every transition is moved up by 0.85 eV, which makes the least direct gap 1.68 eV, as in HSE06. The band gap in HSE06 is 1.58 eV, and without phonons nothing is absorbed between the two.", "The transition across r²SCAN+rVV10's least direct gap, at Γ, is weak: its Kane energy 2|p|²/m is 0.06 eV, as a mean over polarisations. No transition at that point up to 3.0 eV higher has a mean Kane energy of 1 eV.", "Some polarisation reaches 1 per μm at 1.89 eV, and at 1.99 eV all of them do, a spread of 0.11 eV. The first polarisation lies at 3° from c and the last along a, 72° apart.", "Up to 9 eV, the mean ε₂, smoothed by 0.1 eV, has peaks of 2.5 at 2.6 eV, 1.7 at 4.5 eV, 1.8 at 6.1 eV and 2.2 at 8.2 eV.", "Light of 589 nm lies above the direct gap, so the index there is the real part of a complex one, which we haven't tested and which can change fast with the wavelength. The mean index doesn't rise from 656 nm to 486, where it is 2.10 and 2.05, so it has no Abbe number.", "Sunlight (AM1.5G) offers 26.3 mA/cm² above the band gap of 1.58 eV, of which a film 500 nm thick on a mirror, with no reflection at its front, absorbs 17.9 by direct transitions. With only the radiative loss of a perfect absorber with that gap, a film's efficiency would be 20.9%. That is as uncertain as the absorption near the edge.", "The shift exceeds the gap that it corrects, so the strength of the absorption near the edge is uncertain.", "The remaining notes are on the crystal's structure and ground state.", "The crystal's relaxation moved far from the starting structure.", "At its size, the gap in r²SCAN+rVV10 is typically 20 to 40% too narrow, by our tests, and can be under half the real one."]}, "run_times": {"this_property": ["HSE06 single point with band energies (17 atoms, 36 k-points, bands at 5 k-points): 24 s on 32 vCPUs (Intel Xeon).", "r²SCAN+rVV10 single point with independent-particle optics (17 atoms, 80 k-points, 153 bands, k·p interpolation between the k-points): 43 s on 16 vCPUs (Intel Xeon).", "r²SCAN+rVV10 single point with independent-particle optics (17 atoms, 80 k-points, 1 k-point for the optics, 27 empty bands): 26 s on 16 vCPUs (Intel Xeon).", "Together these used 31 vCPU-minutes."]}}